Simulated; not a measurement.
{"material": "amorphous Co₇₈Ta₁₁C₆Mo₅", "nominal_atomic_percent": {"C": 6.0, "Co": 78.0, "Mo": 5.0, "Ta": 11.0}, "how_its_cells_were_made": "The learned potential PET-OMat-S 1.0 cooled 4 melts of about 100 atoms (starting temperature 3800 to 4300 K) at 110 to 120 K/ps, with its pressure corrected to DFT's, to 45% of their starting temperature, and then to 300 K in a few ps. VASP, in r²SCAN at one k-point, with collinear spin from a ferromagnetic start, then relaxed each glass's atoms and volume at 0 K. So fast a quench leaves more disorder than a real glass has, and the composition may really crystallise or unmix.", "cell": "Number 2 of 4. One cell's values scatter about the glass's.", "atoms_in_the_cell": {"C": 6, "Co": 79, "Mo": 5, "Ta": 11}, "structure": {"method": "A learned potential's quench, relaxed in r²SCAN by VASP.", "cubic_cell_side_angstrom": 10.553, "positions_angstrom": {"C": [[6.33, 6.44, 4.51], [2.21, 8.73, 5.75], [7.29, 0.7, 5.56], [7.73, 2.17, 8.17], [0.44, 1.03, 9.49], [9.94, 0.16, 6.28]], "Co": [[6.91, 3.24, 9.57], [9.72, 8.78, 2.73], [1.44, 7.37, 9.09], [4.32, 2.04, 2.71], [2.49, 6.06, 0.5], [7.67, 7.26, 3.39], [7.9, 8.89, 8.61], [5.4, 10.02, 0.67], [8.56, 0.54, 2.5], [1.13, 5.39, 5.3], [3.32, 0.29, 1.32], [0.84, 7.52, 6.46], [1.84, 1.0, 8.15], [0.69, 4.78, 2.19], [4.93, 2.03, 0.2], [5.49, 3.54, 4.13], [1.27, 10.37, 5.9], [9.27, 1.79, 9.25], [6.55, 7.04, 8.08], [9.73, 7.38, 8.21], [7.29, 2.71, 5.89], [1.02, 7.42, 1.54], [0.68, 3.18, 8.93], [2.32, 6.21, 3.05], [7.06, 6.26, 1.44], [8.76, 4.48, 2.54], [9.91, 2.42, 2.87], [6.35, 1.12, 2.0], [9.03, 1.1, 4.89], [10.49, 1.85, 6.9], [3.71, 0.8, 6.9], [8.99, 3.46, 7.52], [2.79, 6.06, 7.04], [5.57, 1.2, 4.88], [6.05, 7.85, 10.3], [2.46, 0.07, 3.6], [1.63, 9.86, 9.97], [4.68, 6.31, 1.0], [8.61, 5.34, 8.56], [3.08, 7.14, 5.02], [5.64, 8.18, 2.1], [8.23, 0.6, 7.24], [9.41, 6.56, 1.48], [0.13, 5.56, 10.17], [4.67, 3.15, 6.33], [2.02, 3.81, 0.33], [7.27, 7.3, 5.88], [3.37, 8.3, 2.74], [10.3, 3.19, 0.64], [6.9, 4.78, 7.04], [1.25, 8.5, 4.07], [4.78, 10.23, 3.15], [7.57, 2.57, 3.53], [8.45, 4.65, 0.23], [7.47, 4.94, 4.55], [5.18, 9.23, 8.76], [3.52, 4.27, 2.05], [5.33, 8.04, 4.48], [3.84, 0.36, 9.46], [2.36, 4.97, 8.96], [4.67, 7.57, 6.85], [3.86, 9.63, 5.32], [10.14, 8.46, 10.52], [8.26, 7.01, 10.03], [1.38, 9.62, 1.78], [4.32, 4.33, 10.27], [0.41, 5.3, 7.66], [9.19, 5.98, 6.27], [4.11, 6.76, 9.08], [8.13, 2.34, 0.99], [0.12, 0.15, 3.52], [3.52, 2.72, 8.79], [3.32, 1.78, 4.86], [5.03, 5.92, 3.23], [1.02, 1.99, 4.76], [5.07, 5.56, 5.64], [6.31, 5.48, 9.76], [4.7, 4.77, 7.94], [1.97, 1.62, 10.47]], "Mo": [[5.75, 1.61, 7.88], [3.09, 4.3, 4.45], [3.39, 8.49, 0.14], [10.11, 0.4, 0.73], [2.77, 9.0, 7.77]], "Ta": [[10.1, 6.52, 3.87], [7.18, 9.77, 3.91], [9.77, 3.72, 5.09], [2.05, 3.33, 6.76], [6.15, 3.96, 1.6], [7.87, 8.96, 1.12], [6.23, 9.6, 6.62], [7.18, 0.46, 9.78], [9.36, 8.83, 5.55], [10.35, 9.88, 8.24], [1.79, 2.22, 2.38]]}}, "density": {"method": "The volume that VASP's r²SCAN gave after the learned potential's quench.", "known_error": "Against 31 measured amorphous metals it was 3% high on average, and its root-mean-square error in a change was 9%.", "g_per_cm3": 10.2}}